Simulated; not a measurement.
{"formula": "LaZn3", "space_group": "Pmmn", "property": "Bader charges", "method": {"name": "r²SCAN, with Bader's analysis of the density", "program": "our DFT code", "known_error": "In our tests on over 100 crystals, our DFT code's and VASP's mean charges of an element differed by 0.01 e in the median, and by about 0.3 e at most, in perchlorates, where our DFT code's match a calculation with all the electrons."}, "notes": ["A Bader charge is not an oxidation state: in a salt it's usually smaller, and in an alloy it also counts how the atoms share the space.", "Our own script averages the atoms' charges, and gives any maximum of the density on a bond between two like atoms of a non-metal or metalloid to those atoms.", "Electrons between the atoms, as in an electride, count as an atom's unless the density has a maximum there."], "caution": "The crystal's structure or ground state is in some doubt; see the notes after the results.", "values": {"mean_charges_e": {"La": 1.35, "Zn": -0.45}, "mean_basin_volumes_Å3": {"La": 24.9, "Zn": 19.4}}, "structure": {"origin_choice": 2, "cell": {"a": 4.285, "b": 6.479, "c": 5.98}, "sites": [["La", "2a", 0.25, 0.25, 0.1138], ["Zn", "2b", 0.25, 0.75, 0.3153], ["Zn", "4e", 0.25, 0.0334, 0.6269]], "relaxed_in": "r²SCAN", "starting_structure": "a calculated one from the Alexandria database"}, "ground_state": {"method": "r²SCAN", "program": "our DFT code", "energy_above_hull_meV_per_atom": 41, "magnetic_order": "none"}, "notes_on_the_results": {"notes": ["The remaining notes are on the crystal's structure and ground state.", "Another structure of this formula, one built by analogy with a form of PrZn₃, in space group Cmcm, lies 20 meV per atom below the crystal."]}, "run_times": {"this_property": ["Our DFT code, r²SCAN single point with Bader charges (8 atoms, 540 k-points): 60 s on 4 vCPUs (Intel Xeon)."]}}